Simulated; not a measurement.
{"series": "recombinative desorption, as the site changes (reaction: H* + H* → H₂(g); crystal: 4H-SiC; face: (000-1) with bilayer steps; cover of the other sites: H)", "what_changes": "the site", "about": "These values are gathered from the members' own records, and the series may have further members that aren't given here. A pair of members is compared in the methods that have both. The methods disagree on it if two put it in opposite orders, each by more than any stated margin, and it's otherwise too close to tell if one is within that margin. Signs are counted likewise. A percentage is null where the mean size is within the margin. Agreement between methods doesn't show that they're right.", "quantities": [{"quantity": "the barrier from the lowest earlier minimum on the surface to the saddle, in eV", "methods_and_checks": ["Plane-wave PAW DFT on slabs in the DFT code, with no zero-point terms. A learned potential proposed the structures, r²SCAN+rVV10 converged them, and any other method is a single point on those. This sort of step missed our check against measurements. Against 6 measured barriers to the desorption of H₂ from Si, Ge and diamond, and of HCl and HBr from Ge, with zero-point terms added and the lowest of our mechanisms for each, r²SCAN+rVV10 was off by 0.33 eV on average (15% of their mean size), and too high in 4. On the same structures the error was 0.34 eV (15%) in HSE06-D3(BJ), 0.43 eV (19%) in rev-vdW-DF2, 0.49 eV (21%) in RPBE. Of 8 differences over 0.3 eV between those cases, r²SCAN+rVV10 had the right sign in 8, and was off by 0.63 eV (39%) on average. Most of the references rest on desorption peaks with an assumed prefactor, and are uncertain by about 15%. The largest misses, on diamond, are each for one mechanism. RPBE has no dispersion term, so can put a state that dispersion binds, as it does a large adsorbed molecule, far too high. The methods' agreement is therefore also counted without it."], "members": [{"member": "at an atom of a step's edge and a top atom bonded to it (Si–H and C–H)", "r²SCAN+rVV10": 3.41, "HSE06-D3(BJ)": 3.45, "rev-vdW-DF2": 3.31, "RPBE": 3.29, "ωB97M-V": 3.64}, {"member": "at an atom of a step's edge and the lower terrace's nearest (Si–H and C–H)", "note": "No path was found."}, {"member": "at two neighbouring atoms of a step's edge (Si–H and Si–H)", "note": "Its own record lists a doubt.", "r²SCAN+rVV10": 3.14, "HSE06-D3(BJ)": 3.29, "rev-vdW-DF2": 2.96, "RPBE": 2.91, "ωB97M-V": 3.66}], "agreement": {"margin": 0.03, "all methods but RPBE": {"on_each_member's_sign": {"agree": 2, "disagree": 0}, "on_each_pair's_order": {"agree": 0, "disagree": 0, "too_close_to_tell": 1}}, "all methods": {"on_each_member's_sign": {"agree": 2, "disagree": 0}, "on_each_pair's_order": {"agree": 0, "disagree": 0, "too_close_to_tell": 1}}, "HSE06-D3(BJ) against r²SCAN+rVV10": {"on_each_member's_sign": {"agree": 2, "disagree": 0}, "on_each_pair's_order": {"agree": 1, "disagree": 0}, "mean_difference": 0.095, "mean_absolute_difference_as_percent_of_the_mean_size": 2.9, "mean_absolute_difference_in_changes_between_members_as_percent_of_their_mean_size": 40.7}, "rev-vdW-DF2 against r²SCAN+rVV10": {"on_each_member's_sign": {"agree": 2, "disagree": 0}, "on_each_pair's_order": {"agree": 1, "disagree": 0}, "mean_difference": -0.14, "mean_absolute_difference_as_percent_of_the_mean_size": 4.3, "mean_absolute_difference_in_changes_between_members_as_percent_of_their_mean_size": 29.6}, "ωB97M-V against r²SCAN+rVV10": {"on_each_member's_sign": {"agree": 2, "disagree": 0}, "on_each_pair's_order": {"agree": 0, "disagree": 0, "too_close_to_tell": 1}, "mean_difference": 0.375, "mean_absolute_difference_as_percent_of_the_mean_size": 11.5, "mean_absolute_difference_in_changes_between_members_as_percent_of_their_mean_size": 107.4}, "RPBE against r²SCAN+rVV10": {"on_each_member's_sign": {"agree": 2, "disagree": 0}, "on_each_pair's_order": {"agree": 1, "disagree": 0}, "mean_difference": -0.175, "mean_absolute_difference_as_percent_of_the_mean_size": 5.3, "mean_absolute_difference_in_changes_between_members_as_percent_of_their_mean_size": 40.7}}}, {"quantity": "the largest rise on the whole way from the reactants to the products, any desorption included, in eV", "methods_and_checks": ["Plane-wave PAW DFT on slabs in the DFT code, with no zero-point terms. A learned potential proposed the structures, r²SCAN+rVV10 converged them, and any other method is a single point on those. This sort of step missed our check against measurements. Against 6 measured barriers to the desorption of H₂ from Si, Ge and diamond, and of HCl and HBr from Ge, with zero-point terms added and the lowest of our mechanisms for each, r²SCAN+rVV10 was off by 0.33 eV on average (15% of their mean size), and too high in 4. On the same structures the error was 0.34 eV (15%) in HSE06-D3(BJ), 0.43 eV (19%) in rev-vdW-DF2, 0.49 eV (21%) in RPBE. Of 8 differences over 0.3 eV between those cases, r²SCAN+rVV10 had the right sign in 8, and was off by 0.63 eV (39%) on average. Most of the references rest on desorption peaks with an assumed prefactor, and are uncertain by about 15%. The largest misses, on diamond, are each for one mechanism. RPBE has no dispersion term, so can put a state that dispersion binds, as it does a large adsorbed molecule, far too high. The methods' agreement is therefore also counted without it."], "members": [{"member": "at an atom of a step's edge and a top atom bonded to it (Si–H and C–H)", "r²SCAN+rVV10": 3.41, "HSE06-D3(BJ)": 3.45, "rev-vdW-DF2": 3.31, "RPBE": 3.29, "ωB97M-V": 3.64}, {"member": "at an atom of a step's edge and the lower terrace's nearest (Si–H and C–H)", "note": "No path was found."}, {"member": "at two neighbouring atoms of a step's edge (Si–H and Si–H)", "note": "Its own record lists a doubt.", "r²SCAN+rVV10": 3.14, "HSE06-D3(BJ)": 3.32, "rev-vdW-DF2": 3.07, "RPBE": 2.91, "ωB97M-V": 3.66}], "agreement": {"margin": 0.03, "all methods but RPBE": {"on_each_member's_sign": {"agree": 2, "disagree": 0}, "on_each_pair's_order": {"agree": 0, "disagree": 0, "too_close_to_tell": 1}}, "all methods": {"on_each_member's_sign": {"agree": 2, "disagree": 0}, "on_each_pair's_order": {"agree": 0, "disagree": 0, "too_close_to_tell": 1}}, "HSE06-D3(BJ) against r²SCAN+rVV10": {"on_each_member's_sign": {"agree": 2, "disagree": 0}, "on_each_pair's_order": {"agree": 1, "disagree": 0}, "mean_difference": 0.11, "mean_absolute_difference_as_percent_of_the_mean_size": 3.4, "mean_absolute_difference_in_changes_between_members_as_percent_of_their_mean_size": 51.9}, "rev-vdW-DF2 against r²SCAN+rVV10": {"on_each_member's_sign": {"agree": 2, "disagree": 0}, "on_each_pair's_order": {"agree": 1, "disagree": 0}, "mean_difference": -0.085, "mean_absolute_difference_as_percent_of_the_mean_size": 2.6, "mean_absolute_difference_in_changes_between_members_as_percent_of_their_mean_size": 11.1}, "ωB97M-V against r²SCAN+rVV10": {"on_each_member's_sign": {"agree": 2, "disagree": 0}, "on_each_pair's_order": {"agree": 0, "disagree": 0, "too_close_to_tell": 1}, "mean_difference": 0.375, "mean_absolute_difference_as_percent_of_the_mean_size": 11.5, "mean_absolute_difference_in_changes_between_members_as_percent_of_their_mean_size": 107.4}, "RPBE against r²SCAN+rVV10": {"on_each_member's_sign": {"agree": 2, "disagree": 0}, "on_each_pair's_order": {"agree": 1, "disagree": 0}, "mean_difference": -0.175, "mean_absolute_difference_as_percent_of_the_mean_size": 5.3, "mean_absolute_difference_in_changes_between_members_as_percent_of_their_mean_size": 40.7}}}, {"quantity": "the reaction energy, in eV", "methods_and_checks": ["Plane-wave PAW DFT on slabs in the DFT code, with no zero-point terms. A learned potential proposed the structures, r²SCAN+rVV10 converged them, and any other method is a single point on those. This sort of step missed our check against measurements. Against 6 measured barriers to the desorption of H₂ from Si, Ge and diamond, and of HCl and HBr from Ge, with zero-point terms added and the lowest of our mechanisms for each, r²SCAN+rVV10 was off by 0.33 eV on average (15% of their mean size), and too high in 4. On the same structures the error was 0.34 eV (15%) in HSE06-D3(BJ), 0.43 eV (19%) in rev-vdW-DF2, 0.49 eV (21%) in RPBE. Of 8 differences over 0.3 eV between those cases, r²SCAN+rVV10 had the right sign in 8, and was off by 0.63 eV (39%) on average. Most of the references rest on desorption peaks with an assumed prefactor, and are uncertain by about 15%. The largest misses, on diamond, are each for one mechanism. RPBE has no dispersion term, so can put a state that dispersion binds, as it does a large adsorbed molecule, far too high. The methods' agreement is therefore also counted without it."], "members": [{"member": "at an atom of a step's edge and a top atom bonded to it (Si–H and C–H)", "r²SCAN+rVV10": 2.94, "HSE06-D3(BJ)": 3.04, "rev-vdW-DF2": 2.76, "RPBE": 2.53, "ωB97M-V": 3.06}, {"member": "at an atom of a step's edge and the lower terrace's nearest (Si–H and C–H)", "note": "Its own record lists a doubt.", "r²SCAN+rVV10": 3.57, "HSE06-D3(BJ)": 3.82, "rev-vdW-DF2": 3.48, "RPBE": 3.24}, {"member": "at two neighbouring atoms of a step's edge (Si–H and Si–H)", "note": "Its own record lists a doubt. The program warned of one of its states in RPBE.", "r²SCAN+rVV10": 3.12, "HSE06-D3(BJ)": 3.32, "rev-vdW-DF2": 3.07, "RPBE": 2.79, "ωB97M-V": 3.63}], "agreement": {"margin": 0.03, "all methods but RPBE": {"on_each_member's_sign": {"agree": 3, "disagree": 0}, "on_each_pair's_order": {"agree": 3, "disagree": 0}}, "all methods": {"on_each_member's_sign": {"agree": 3, "disagree": 0}, "on_each_pair's_order": {"agree": 3, "disagree": 0}}, "HSE06-D3(BJ) against r²SCAN+rVV10": {"on_each_member's_sign": {"agree": 3, "disagree": 0}, "on_each_pair's_order": {"agree": 3, "disagree": 0}, "mean_difference": 0.183, "mean_absolute_difference_as_percent_of_the_mean_size": 5.7, "mean_absolute_difference_in_changes_between_members_as_percent_of_their_mean_size": 23.8}, "rev-vdW-DF2 against r²SCAN+rVV10": {"on_each_member's_sign": {"agree": 3, "disagree": 0}, "on_each_pair's_order": {"agree": 3, "disagree": 0}, "mean_difference": -0.107, "mean_absolute_difference_as_percent_of_the_mean_size": 3.3, "mean_absolute_difference_in_changes_between_members_as_percent_of_their_mean_size": 20.6}, "ωB97M-V against r²SCAN+rVV10": {"on_each_member's_sign": {"agree": 2, "disagree": 0}, "on_each_pair's_order": {"agree": 1, "disagree": 0}, "mean_difference": 0.315, "mean_absolute_difference_as_percent_of_the_mean_size": 10.4, "mean_absolute_difference_in_changes_between_members_as_percent_of_their_mean_size": 216.7}, "RPBE against r²SCAN+rVV10": {"on_each_member's_sign": {"agree": 3, "disagree": 0}, "on_each_pair's_order": {"agree": 3, "disagree": 0}, "mean_difference": -0.357, "mean_absolute_difference_as_percent_of_the_mean_size": 11.1, "mean_absolute_difference_in_changes_between_members_as_percent_of_their_mean_size": 12.7}}}]}